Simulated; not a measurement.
{"formula": "ThS", "space_group": "Fm-3m", "property": "relaxed structure and ground state", "method": {"name": "r²SCANh", "program": "dft", "in_general": "The crystal is relaxed with density functional theory in a plane-wave PAW code, using r²SCANh, a hybrid of r²SCAN with a tenth of exact exchange, with spin. DFT starts from a learned potential's guess (PET-MAD or PET-OMat) where that lies near the starting structure, and from the starting structure too where the guess goes far. A few collinear magnetic orders are tried wherever a moment survives, and the relaxation keeps the starting symmetry unless such an order lowers it. All this is at 0 K, for perfectly ordered crystals, without zero-point energy, spin–orbit coupling, a Hubbard U or long-range dispersion forces. Here r²SCAN relaxes each crystal first and searches its magnetic orders. r²SCANh then relaxes it again on a coarser k-mesh, and its energy is corrected to the usual mesh by the change that r²SCAN shows between the two. That leaves an error of about 2 meV per atom in an insulator, and up to 20 in a metal. Where both functionals give a crystal no moments and a gap of over 0.15 eV, and r²SCAN shows that the coarser mesh displaces its structure, that is corrected in the same way."}, "notes": ["Thorium has no stable isotope, so this crystal is radioactive.", "r²SCANh began from r²SCAN's result, and ran on a coarser k-mesh. Its energy is corrected to the usual mesh by the change that r²SCAN shows between the two, which in a metal leaves it uncertain by 5 to 20 meV per atom."], "structure": {"cell": {"a": 5.714}, "sites": [["Th", "4a", 0, 0, 0], ["S", "4b", 0.5, 0.5, 0.5]], "relaxed_in": "r²SCANh", "starting_structure": "a measured one from the Crystallography Open Database", "before_relaxation": {"space_group": "Fm-3m", "cell": {"a": 5.671}, "sites": [["Th", "4a", 0, 0, 0], ["S", "4b", 0.5, 0.5, 0.5]]}}, "values": {"volume_Å3_per_atom": 23.32, "density_g_per_cm3": 9.4, "formation_energy_eV_per_atom": -2.068, "band_gap_eV": 0.0, "magnetic_order": "none"}, "measured": ["Measured at an unlisted temperature: a = 5.671 Å (Lovell et al., Journal of Nuclear Materials 39, 303, 1971; COD 1538652). The relaxed volume is 2.3% larger."], "notes_on_the_results": {"notes": ["Relaxed ThS: space group Fm-3m, 2 atoms in the primitive cell, 23.32 Å³ per atom, 9.40 g/cm³", "Neighbours: Th has 6 S at 2.86 Å [ThS₆ octahedron]. S has 6 Th at 2.86 Å.", "Formation energy: −2.068 eV per atom, from fcc Th (space group Fm-3m) and orthorhombic S₈ (space group Fddd).", "Magnetism: no moments. No lower state with moments came from a search in r²SCAN.", "r²SCAN had relaxed the crystal to 23.43 Å³ per atom.", "Band gap (r²SCANh): none, so it is a metal."]}, "run_times": {"this_calculation": ["r²SCAN single point, 10 runs: from 3 s (2 atoms, 11×11×11 k-mesh, light settings) to 8 s (4 atoms, 864 k-points, spin-polarised, light settings) on 4 vCPUs, summing to 54 s.", "r²SCAN relaxation, 3 runs (2 atoms, 4 steps): from 6 s (17×17×17 k-mesh) to 10 s (12×12×12 k-mesh, spin-polarised) on 4 vCPUs (AMD EPYC), summing to 25 s.", "r²SCANh relaxation (2 atoms, 1,024 k-points, 4 steps): 3.6 min on 16 vCPUs (AMD EPYC).", "Together these used 62 vCPU-minutes."]}}